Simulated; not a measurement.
{"formula": "KH", "space_group": "Fm-3m", "property": "relaxed structure and ground state", "method": {"name": "optB88-vdW", "program": "VASP 6.6.1", "in_general": "The crystal is relaxed with density functional theory in VASP, a plane-wave PAW code, using optB88-vdW, a nonlocal van der Waals functional, with spin. DFT starts from a learned potential's guess (PET-MAD or PET-OMat) where that lies near the starting structure, and from the starting structure too where the guess goes far. A few collinear magnetic orders are tried wherever a moment survives, and the relaxation keeps the starting symmetry unless such an order lowers it. All this is at 0 K, for perfectly ordered crystals, without zero-point energy, spin–orbit coupling or a Hubbard U. VASP gives the energies, forces and stresses, and our own optimiser moves the atoms and the cell, with the stress corrected for the finite cutoff."}, "structure": {"cell": {"a": 5.6}, "sites": [["K", "4a", 0, 0, 0], ["H", "4b", 0.5, 0.5, 0.5]], "relaxed_in": "optB88-vdW", "starting_structure": "a measured one from the Crystallography Open Database", "before_relaxation": {"space_group": "Fm-3m", "cell": {"a": 5.7}, "sites": [["K", "4a", 0, 0, 0], ["H", "4b", 0.5, 0.5, 0.5]]}}, "values": {"volume_Å3_per_atom": 21.96, "density_g_per_cm3": 1.52, "formation_energy_eV_per_atom": -0.34, "band_gap_eV": 3.51, "least_direct_gap_eV": 3.51, "magnetic_order": "none"}, "measured": ["Measured at an unlisted temperature: a = 5.700 Å (Wyckoff, Crystal Structures, volume 1, 1963; COD 9008653). The relaxed volume is 5.2% smaller."], "notes_on_the_results": {"notes": ["Relaxed KH: space group Fm-3m, 2 atoms in the primitive cell, 21.96 Å³ per atom, 1.52 g/cm³", "Neighbours: K has 6 H at 2.80 Å [KH₆ octahedron]. H has 6 K at 2.80 Å. The shortest K–K distance is 3.96 Å.", "Formation energy: −0.340 eV per atom, from bcc K (space group Im-3m) and H₂ molecules.", "Magnetism: no moments survive from a start with parallel spins.", "Band gap (optB88-vdW): 3.51 eV, direct, at L."]}, "run_times": {"this_calculation": ["VASP, optB88-vdW single point (2 atoms, 5×5×5 k-mesh, spin-polarised, light settings): 7 s on 16 vCPUs (AMD EPYC).", "The learned potential PET-OMat, finite-difference Hessian to precondition DFT's relaxation, 2 runs (2 atoms): 9 to 10 s each on 4 vCPUs (Intel Xeon).", "VASP, optB88-vdW relaxation, 2 runs (2 atoms): 19 s (5×5×5 k-mesh, 4 steps) and 19 s (432 k-points, 3 steps) on 16 vCPUs (AMD EPYC).", "VASP, optB88-vdW single point with band energies (2 atoms, 6×6×6 k-mesh, bands at 104 k-points): 19 s on 16 vCPUs (AMD EPYC).", "Together these used 18 vCPU-minutes."]}}